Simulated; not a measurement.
{"guest": "O", "face": "Ru(10-15)", "about": "O on the face and between the atoms under it. That bears on whether it gathers at the face of a growing film of Ru, or is buried in it. The face was cut from the crystal with a = 2.71, c = 4.28 Å. It has narrow (0001) terraces, between steps of both close-packed sorts.", "coverage": "1 O atom in the cell, or 1.0 on each nm²", "method": "Plane-wave PAW DFT in VASP 6.6.1, with its usual datasets at 450 eV. rev-vdW-DF2 made the structures, from the proposals of the learned potential PET-MAD. RPBE, BEEF-vdW and r²SCAN+rVV10 are single points on those, with all lengths scaled to each one's own lattice. The face is an ideal one, in a small cell with no other defect, and energies are electronic unless they say otherwise. The slab is Ru78, 9.6 Å thick with its lowest 21 atoms held, in a cell of 1.01 nm² by 23.3 Å. Its k-mesh is 2×3 shifted for structures and 3×4 shifted for energies, which are extrapolated from a Gaussian smearing of 0.2 eV, and have a dipole correction. The slab's runs have no spin, and each state was tested for a magnet from one start in rev-vdW-DF2. Against rev-vdW-DF2's, lengths are +0.9% in RPBE, +0.8% in BEEF-vdW, -0.3% in r²SCAN+rVV10. A depth is measured from the surface that a ball of radius 4 Å traces as it rolls over the film's nuclei. An atom is on the face where that is negative, shallow down to 2.15 Å, and deep from there to 4.3 Å.", "search": "PET-MAD relaxed 224 starts of the atom, on the face and under it, and found 49 minima that leave the other atoms on their sites. DFT relaxed the lowest few of each zone, and also started in up to three shallow holes where PET-MAD has no minimum. A zone's state is the lowest that ended there. Any structure in which whole planes of the film had slid was set aside, even if lower, since these values are for the unfaulted film. PET-MAD then tried 0 bands between near minima, and 0 pushes of the atom. A top is the highest saddle that DFT converged on the lowest route that was found between two states, and was followed down on both sides. A route may begin at any site on the face whose depth is less than −0.8 Å, since moves along the face are taken to be easier. A lower state or route may exist, and a hop this near the face needn't have the bulk's barrier.", "known_errors": ["Our check against measurements, mostly quoted ones, had only lone atoms in pure metals, with no halogen and only two on a lattice site. It added the interstitials' zero-point energies. For the deepest H's energy against the enthalpy of solution in the bulk, in 14 cases (H), rev-vdW-DF2 was off by a mean 0.11 eV (24% of their mean size), and by 21% in the changes between them, which met our mark. The first figure is 42% in RPBE, 52% in BEEF-vdW and 23% in r²SCAN+rVV10. For the face's state against the deepest, beside the enthalpy of segregation, in 15 cases (C, S, Si and H), rev-vdW-DF2 was off by a mean 0.29 eV (23% of their mean size), and by 56% in the changes between them, which missed our mark. The first figure is 25% in RPBE, 25% in BEEF-vdW and 30% in r²SCAN+rVV10. Those on a lattice site were off by 0.70 eV (50%) and 0.75 eV (79%), against measurements that we had marked beforehand as weak.", "For the barriers against measured ones, most of which are of diffusion in the bulk and were set beside the inner hop's, in 15 cases (C, H, N and O), rev-vdW-DF2 was off by a mean 0.24 eV (18% of their mean size), and by 34% in the changes between them, which missed our mark. The first figure is 17% in RPBE, 19% in BEEF-vdW and 19% in r²SCAN+rVV10.", "In random samples, the differences between a case's states and tops moved by a mean 0.01 eV (1% of their mean size) and at most 0.10 eV, in 174 cases, with two more k-points each way in rev-vdW-DF2. Lone atoms' formation energies then moved by a mean 0.01 eV (1% of their mean size) and at most 0.14 eV, in 171 cases. The Bader charges' grid wasn't tested.", "Our DFT code, a second code with its own datasets, differed on the energies between states and tops by a mean 0.02 eV (1% of their mean size) and at most 0.14 eV, in 122 cases, and in r²SCAN+rVV10 by a mean 0.02 eV (1% of their mean size) and at most 0.15 eV, in 122 cases. It didn't repeat the formation energies.", "On lattice sites, a larger slab moved those differences in rev-vdW-DF2 by a mean 0.11 eV (13% of their mean size) and at most 0.53 eV, in 18 cases, and the formation energies by a mean 0.09 eV (5% of their mean size) and at most 0.59 eV, in 20 cases.", "Between the atoms, a larger slab moved those differences in rev-vdW-DF2 by a mean 0.08 eV (4% of their mean size) and at most 0.37 eV, in 9 cases, and the formation energies by a mean 0.05 eV (4% of their mean size) and at most 0.20 eV, in 9 cases.", "With three times the starts, on the same potential, 1 of 119 states and 1 of 15 tops were new or over 0.05 eV lower."], "states": {"on the face": {"formation_energy_eV": {"from": "H2O less H2, in the gas", "rev-vdW-DF2": -0.85, "RPBE": -0.55, "BEEF-vdW": -0.68, "r²SCAN+rVV10": -0.9, "range": "0.35 eV, 47% of their mean size", "signs": "agree"}, "in_rev-vdW-DF2": {"depth_Å": -1.49, "height_over_the_clean_face's_outermost_atoms_Å": 1.29, "nearest_neighbours_Å": {"Ru": [1.89, 1.89]}, "bader_charge_e": -0.8, "largest_move_of_a_film_atom_Å": 0.09, "strain_energy_of_the_film_without_its_guests_on_the_structures_mesh_eV": 0.15, "wavenumbers_cm-1": "174 411 559", "it_and_its_neighbours_Å": "O 0.00 0.00 1.29; Ru 0.08 1.44 0.06; Ru 0.38 -1.39 0.06"}}, "shallow": {"formation_energy_eV": {"from": "H2O less H2, in the gas", "rev-vdW-DF2": 2.02, "RPBE": 2.49, "BEEF-vdW": 2.2, "r²SCAN+rVV10": 2.02, "range": "0.47 eV, 22% of their mean size", "signs": "agree"}, "energy_over_that_on_the_face_eV": {"rev-vdW-DF2": 2.88, "RPBE": 3.04, "BEEF-vdW": 2.88, "r²SCAN+rVV10": 2.92, "range": "0.16 eV, 5% of their mean size", "signs": "agree"}, "in_rev-vdW-DF2": {"depth_Å": 0.08, "height_over_the_clean_face's_outermost_atoms_Å": -1.27, "nearest_neighbours_Å": {"Ru": [1.94, 1.94, 1.94, 2.11]}, "bader_charge_e": -0.94, "largest_move_of_a_film_atom_Å": 0.5, "strain_energy_of_the_film_without_its_guests_on_the_structures_mesh_eV": 1.93, "wavenumbers_cm-1": "225 564 618", "it_and_its_neighbours_Å": "O 0.00 0.00 -1.27; Ru 1.24 -1.49 -1.27; Ru -1.74 -0.18 -0.44; Ru 0.88 1.73 -1.30; Ru -0.63 -0.06 -3.29"}}, "deep": {"formation_energy_eV": {"from": "H2O less H2, in the gas", "rev-vdW-DF2": 3.18, "RPBE": 3.64, "BEEF-vdW": 3.38, "r²SCAN+rVV10": 3.22, "range": "0.46 eV, 14% of their mean size", "signs": "agree"}, "energy_over_that_on_the_face_eV": {"rev-vdW-DF2": 4.03, "RPBE": 4.19, "BEEF-vdW": 4.06, "r²SCAN+rVV10": 4.12, "range": "0.16 eV, 4% of their mean size", "signs": "agree"}, "in_rev-vdW-DF2": {"depth_Å": 2.7, "height_over_the_clean_face's_outermost_atoms_Å": -3.38, "nearest_neighbours_Å": {"Ru": [1.88, 1.92, 1.92, 1.93]}, "bader_charge_e": -0.92, "largest_move_of_a_film_atom_Å": 0.33, "strain_energy_of_the_film_without_its_guests_on_the_structures_mesh_eV": 2.09, "wavenumbers_cm-1": "600 600 748", "it_and_its_neighbours_Å": "O 0.00 0.00 -3.38; Ru -0.58 -0.06 -5.17; Ru 0.97 1.60 -2.94; Ru 1.29 -1.36 -2.94; Ru -1.33 -0.14 -1.99"}}}, "barriers": {"from the face to the shallow state": "rev-vdW-DF2's band along the straight way found no saddle, so any is too slight for it to resolve. The barrier is then about the rise from the lower state to the higher, and the way back is nearly free.", "from the shallow state to the deep state": "Unknown, which doesn't show that it's high. The search with the potential found no route."}, "run_times": ["a search with the learned potential PET-MAD, 4 runs (78 to 79 atoms): 46 to 373 s each on 16 vCPUs (AMD EPYC).", "rev-vdW-DF2 single point on a slab in our DFT code, 4 runs (78 to 79 atoms): 90 to 278 s each on 16 vCPUs (Intel Xeon).", "r²SCAN+rVV10 single point on a slab in our DFT code, 4 runs (78 to 79 atoms): 334 to 736 s each on 16 vCPUs (Intel Xeon)."]}